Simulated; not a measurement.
{"material": "Rh(111) on Ti-ended Ti₂AlN(0001) (211 MAX structure)", "family": "metal films on ceramics with which they would react", "design": {"metal": "Rh(111)", "substrate": "Ti2AlN(0001):Ti"}, "interface": "Rh(111) on Ti-ended Ti₂AlN(0001) (211 MAX structure)", "metal_structure": "fcc", "model": "A clean film on a clean face, at 0 K. It is strained to a common cell with at least six of its atoms to a layer, and never to a smaller one or a multiple of that, even where the two lattices match, so it usually meets the face at many different sites. The work of adhesion is the work to part them, or twice the metal's surface energy if that is less. The contact angle follows from it by the Young–Dupré equation.", "method": "r²SCAN+rVV10 with PAW at 450 eV, in the DFT code. The learned potential PET-MAD searched for the face's reconstruction and the film's placing, and DFT relaxed the lowest that it found, with the ceramic's lower half held and the film's outer layers rigid. There is no dipole correction. Each material's crystal and surface energy, and an insulator's band edges, were calculated once beforehand, and aren't among this design's timed runs.", "check_against_measurements": {"summary": "This method failed its check. On 45 pairs that would react, changes in the work of adhesion were 1.3 J/m² from those of liquid drops, mostly read at second hand, where 0.45 was allowed and predicting none gives 0.94. Under half of the large changes had the right sign. The drops' works were divided by 0.78, for temperature. A real drop lies on the products of its reaction, while this film lies on the unreacted crystal. The angle was not scored, and the height and any barrier are unchecked.", "properties": {}}, "warnings": ["This face's ending names its highest atoms, or an ionic crystal's highest cation, which needn't make up its whole outer plane."], "work_of_adhesion_J_per_m2": 5.34, "work_to_part_J_per_m2": 6.44, "work_to_part_before_sides_relax_J_per_m2": 6.67, "work_to_part_by_PET_MAD_J_per_m2": 5.82, "given_back_as_sides_relax_J_per_m2": {"film": 0.16, "ceramic": 0.07}, "contact_angle_degrees": 0, "metal_surface_energy_J_per_m2": 2.67, "ceramic_surface_energy_mean_of_both_faces_J_per_m2": 2.55, "first_layer_above_highest_ceramic_atom_angstrom": 2.15, "first_layer_to_nearest_ceramic_atom": {"Rh–Al": {"least_angstrom": 6.81, "mean_angstrom": 6.84, "film_atoms": 9, "film_atoms_near_the_least": 9, "near_means_within_angstrom": 0.35}, "Rh–Ti": {"least_angstrom": 2.35, "mean_angstrom": 2.46, "film_atoms": 9, "film_atoms_near_the_least": 9, "near_means_within_angstrom": 0.35}, "Rh–N": {"least_angstrom": 3.37, "mean_angstrom": 3.52, "film_atoms": 9, "film_atoms_near_the_least": 9, "near_means_within_angstrom": 0.35}}, "in_the_top_angstrom_of_a_cell_of_the_bare_face": "1 Ti", "area_angstrom2": 53.5, "film_principal_strains": [-0.0219, -0.0219], "angle_as_laid_between_film_shortest_in_plane_bond_and_face_shortest_repeat_degrees": 19.1, "k_mesh": [4, 4, 1], "crystals": ["Ti₂AlN is indexed in P63/mmc, with a = 2.971 Å, c = 13.601 Å, as DFT relaxed it. It started from the Materials Project's entry mp-4978, which PET-MAD relaxed first."], "structure_relaxed_by_PET_MAD": {"cell_angstrom": [[-5.942, -5.146, 0.0], [1.485, -7.719, 0.0], [0.0, 0.0, 31.236]], "elements": ["Al", "Al", "Al", "Al", "Al", "Al", "Al", "Ti", "Ti", "Ti", "Ti", "Ti", "Ti", "Ti", "N", "N", "N", "N", "N", "N", "N", "Ti", "Ti", "Ti", "Ti", "Ti", "Ti", "Ti", "Al", "Al", "Al", "Al", "Al", "Al", "Al", "Ti", "Ti", "Ti", "Ti", "Ti", "Ti", "Ti", "N", "N", "N", "N", "N", "N", "N", "Ti", "Ti", "Ti", "Ti", "Ti", "Ti", "Ti", "Rh", "Rh", "Rh", "Rh", "Rh", "Rh", "Rh", "Rh", "Rh", "Rh", "Rh", "Rh", "Rh", "Rh", "Rh", "Rh", "Rh", "Rh", "Rh", "Rh", "Rh", "Rh", "Rh", "Rh", "Rh", "Rh", "Rh", "Rh", "Rh", "Rh", "Rh", "Rh", "Rh", "Rh", "Rh", "Rh"], "positions_angstrom": [[-2.971, -8.576, 5.5], [-4.456, -6.004, 5.5], [-1.485, -6.004, 5.5], [-2.971, -3.431, 5.5], [0.0, -3.431, 5.5], [0.0, -8.576, 5.5], [-4.456, -11.149, 5.5], [-1.485, -9.434, 7.725], [-2.971, -6.861, 7.725], [0.0, -6.861, 7.725], [-1.485, -4.288, 7.725], [-4.456, -9.434, 7.725], [0.0, -1.715, 7.725], [-4.456, -4.288, 7.725], [-2.971, -10.292, 8.906], [-4.456, -7.719, 8.906], [-1.485, -7.719, 8.906], [-2.971, -5.146, 8.906], [0.0, -5.146, 8.906], [-1.485, -2.573, 8.906], [0.0, -0.0, 8.906], [-2.971, -8.576, 10.068], [-4.456, -6.003, 10.068], [-1.485, -6.003, 10.068], [-2.971, -3.43, 10.068], [0.0, -3.43, 10.068], [0.0, -8.576, 10.068], [-4.456, -11.149, 10.068], [-1.478, -9.432, 12.3], [-2.971, -6.856, 12.298], [-0.001, -6.866, 12.301], [-1.487, -4.29, 12.298], [-4.456, -9.434, 12.298], [-0.004, -1.709, 12.3], [-4.454, -4.287, 12.298], [-2.964, -8.577, 14.524], [-4.46, -5.995, 14.519], [-1.492, -6.016, 14.52], [-2.959, -3.436, 14.517], [-0.003, -3.432, 14.524], [0.003, -8.579, 14.544], [-4.456, -11.158, 14.526], [-2.972, -10.287, 15.668], [-4.459, -7.725, 15.661], [-1.494, -7.745, 15.723], [-2.974, -5.149, 15.702], [0.003, -5.149, 15.67], [-1.457, -2.572, 15.721], [-0.018, 0.019, 15.73], [-1.482, -9.51, 16.876], [-2.986, -6.869, 16.871], [-0.067, -6.824, 16.877], [-1.484, -4.299, 16.87], [-4.46, -9.432, 16.876], [0.068, -1.682, 16.878], [-4.451, -4.271, 16.869], [-5.436, -12.296, 19.176], [-5.973, -9.7, 19.006], [-5.064, -14.86, 19.161], [-3.501, -10.541, 19.006], [-4.026, -7.974, 19.004], [-3.014, -13.185, 19.0], [-7.476, -13.907, 19.154], [-7.91, -11.364, 18.996], [-7.031, -16.521, 18.982], [-5.992, -13.692, 21.396], [-6.47, -11.115, 21.358], [-5.502, -16.29, 21.358], [-3.978, -11.972, 21.362], [-4.5, -9.403, 21.347], [-3.518, -14.562, 21.356], [-7.976, -15.396, 21.351], [-8.483, -12.811, 21.36], [-7.472, -17.979, 21.322], [-6.484, -15.121, 23.549], [-6.979, -12.548, 23.549], [-7.474, -9.975, 23.549], [-4.503, -13.406, 23.549], [-4.998, -10.833, 23.549], [-5.494, -8.26, 23.549], [-2.522, -11.691, 23.549], [-3.018, -9.118, 23.549], [-3.513, -6.545, 23.549], [-5.493, -12.262, 25.736], [-5.989, -9.69, 25.736], [-4.998, -14.835, 25.736], [-3.513, -10.547, 25.736], [-4.008, -7.974, 25.736], [-3.018, -13.12, 25.736], [-7.474, -13.978, 25.736], [-7.969, -11.405, 25.736], [-6.979, -16.55, 25.736]]}, "structure_relaxed_by_DFT": {"cell_angstrom": [[-5.942, -5.146, 0.0], [1.485, -7.719, 0.0], [0.0, 0.0, 31.236]], "elements": ["Al", "Al", "Al", "Al", "Al", "Al", "Al", "Ti", "Ti", "Ti", "Ti", "Ti", "Ti", "Ti", "N", "N", "N", "N", "N", "N", "N", "Ti", "Ti", "Ti", "Ti", "Ti", "Ti", "Ti", "Al", "Al", "Al", "Al", "Al", "Al", "Al", "Ti", "Ti", "Ti", "Ti", "Ti", "Ti", "Ti", "N", "N", "N", "N", "N", "N", "N", "Ti", "Ti", "Ti", "Ti", "Ti", "Ti", "Ti", "Rh", "Rh", "Rh", "Rh", "Rh", "Rh", "Rh", "Rh", "Rh", "Rh", "Rh", "Rh", "Rh", "Rh", "Rh", "Rh", "Rh", "Rh", "Rh", "Rh", "Rh", "Rh", "Rh", "Rh", "Rh", "Rh", "Rh", "Rh", "Rh", "Rh", "Rh", "Rh", "Rh", "Rh", "Rh", "Rh"], "positions_angstrom": [[-2.971, -8.576, 5.5], [-4.456, -6.004, 5.5], [-1.485, -6.004, 5.5], [-2.971, -3.431, 5.5], [0.0, -3.431, 5.5], [0.0, -8.576, 5.5], [-4.456, -11.149, 5.5], [-1.485, -9.434, 7.725], [-2.971, -6.861, 7.725], [0.0, -6.861, 7.725], [-1.485, -4.288, 7.725], [-4.456, -9.434, 7.725], [0.0, -1.715, 7.725], [-4.456, -4.288, 7.725], [-2.971, -10.292, 8.906], [-4.456, -7.719, 8.906], [-1.485, -7.719, 8.906], [-2.971, -5.146, 8.906], [0.0, -5.146, 8.906], [-1.485, -2.573, 8.906], [0.0, -0.0, 8.906], [-2.971, -8.576, 10.068], [-4.456, -6.003, 10.068], [-1.485, -6.003, 10.068], [-2.971, -3.43, 10.068], [0.0, -3.43, 10.068], [0.0, -8.576, 10.068], [-4.456, -11.149, 10.068], [-1.476, -9.431, 12.301], [-2.975, -6.857, 12.298], [-0.003, -6.868, 12.302], [-1.486, -4.292, 12.297], [-4.456, -9.434, 12.296], [-0.006, -1.709, 12.301], [-4.453, -4.285, 12.298], [-2.965, -8.573, 14.535], [-4.459, -5.991, 14.53], [-1.494, -6.008, 14.531], [-2.961, -3.433, 14.528], [-0.005, -3.427, 14.533], [0.001, -8.574, 14.558], [-4.458, -11.153, 14.536], [-2.975, -10.288, 15.665], [-4.452, -7.722, 15.662], [-1.492, -7.74, 15.716], [-2.974, -5.146, 15.705], [0.0, -5.14, 15.667], [-1.46, -2.566, 15.713], [-0.018, 0.019, 15.722], [-1.489, -9.508, 16.887], [-2.978, -6.866, 16.887], [-0.064, -6.813, 16.892], [-1.485, -4.289, 16.881], [-4.459, -9.43, 16.86], [0.073, -1.688, 16.887], [-4.456, -4.275, 16.881], [-5.44, -12.289, 19.151], [-5.973, -9.711, 18.994], [-5.056, -14.858, 19.125], [-3.489, -10.53, 18.994], [-4.037, -7.967, 18.994], [-2.999, -13.167, 19.004], [-7.475, -13.911, 19.126], [-7.928, -11.362, 19.003], [-7.024, -16.54, 18.993], [-5.992, -13.694, 21.356], [-6.464, -11.12, 21.331], [-5.498, -16.287, 21.329], [-3.984, -11.973, 21.334], [-4.501, -9.404, 21.334], [-3.525, -14.568, 21.328], [-7.977, -15.39, 21.327], [-8.482, -12.818, 21.331], [-7.474, -17.981, 21.309], [-6.483, -15.122, 23.525], [-6.978, -12.549, 23.525], [-7.474, -9.976, 23.525], [-4.503, -13.407, 23.525], [-4.998, -10.834, 23.525], [-5.493, -8.261, 23.525], [-2.522, -11.691, 23.525], [-3.017, -9.118, 23.525], [-3.512, -6.546, 23.525], [-5.493, -12.263, 25.712], [-5.988, -9.69, 25.712], [-4.998, -14.836, 25.712], [-3.512, -10.548, 25.712], [-4.007, -7.975, 25.712], [-3.017, -13.121, 25.712], [-7.473, -13.978, 25.712], [-7.969, -11.406, 25.712], [-6.978, -16.551, 25.712]]}, "work_of_adhesion_is_capped": "The calculated work to part is larger than the metal's own work of cohesion, so the work of adhesion is the latter. The work to part is the interface's, and a margin of under about 0.1 J/m² doesn't settle which would break first.", "notes_on_the_results": {"warnings": ["The ceramic itself would cleave for less than the work of adhesion, at 5.10 J/m².", "By PET-MAD's energies of known phases, these two would react, by 0.50 eV an atom. This is their contact before any new phase has grown."]}, "run_times": ["search of a film's placings with PET-MAD (92 atoms): 27 s on 16 vCPUs (AMD EPYC).", "r²SCAN+rVV10 relaxation of a slab, 5 runs (36 to 92 atoms): 31 to 282 s each on 16 vCPUs (Intel Xeon)."]}